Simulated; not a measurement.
{"material": "amorphous Si₀.₇Mg₀.₃O₁.₇ on 4H-SiC", "family": "amorphous insulators on GaN and silicon carbide", "design": {"channel": "4H-SiC", "host": "Si", "guest": "Mg", "share": 0.3, "nitrogen": 0}, "what": "one periodic stack of amorphous Si₀.₇Mg₀.₃O₁.₇ and 4H-SiC(0001), with two interfaces", "formula": "Mg12C120H24O80Si148", "method": "Quenched from the melt with the learned potential PET-MAD, and partly relaxed in r²SCAN with the channel's inner planes held. The barriers use this stack's line-up, HSE06 edges for the channel, and dielectric-dependent PBE0 edges for the vibrating glass. The channel is two mirrored halves, whose backs are capped with hydrogen and face each other across a gap.", "check_against_measurements": {"summary": "Barriers for holes were compared with 18 photoemission values from three groups, mostly of simple oxides on GaN. A change of insulator within one group's values was 0.63 eV off, against 1.03 eV for predicting no change, but among the metal oxides alone it was hardly better than predicting no change. Barriers for electrons failed the same check (1.6 eV off, no better than no change), and oxynitrides, the interface's own dipole and the other properties are unchecked.", "properties": {"barrier for holes": {"bar": "missed, with an error in a change of 0.63 eV, where 0.5 was allowed and predicting no change gives 1.03", "least_change_taken_as_resolved": "0.65 eV"}}, "failed": {"barrier for electrons": "an error in a change of 1.63 eV, against a bar of 0.50 and 1.60 for predicting no change"}}, "known_limit": "Against 12 measured cases on GaN and SiC, ten of this method's conduction edges were within about 0.8 eV, as often high as low. MgO's was about 3 eV too low, and that of an oxide of Al and Ti 1.5 eV too high. So a change in the barrier for electrons between insulators was no better than predicting none.", "caveats": ["By our own rule, a cell is partly crystallised if its cations' strongest Bragg peak is over half a perfect crystal's. Glassy ones have 0.15 to 0.4 of it, and some lie between.", "The hybrid's gaps of these glasses can miss those of real films by about 2 eV either way. Silica's is 9.9 eV against a measured 8.9 (Afanas'ev and Stesmans, 2000), and MgO's barriers on GaN are 2.3 eV for holes and 0.1 for electrons, against a measured 1.2 and 2.8 (Supardan and colleagues, 2019)."], "against_photoemission": "This very pair wasn't compared. In the check's SiO₂ on 4H-SiC, the insulator's conduction edge over the channel's valence edge is 0.13 eV above one group's measured value, and the barrier for holes is 0.88 eV above one group's measured value. This design may miss by another amount.", "quench_ps": 13.8, "partly_crystallised": false, "strongest_bragg_peak_of_the_cations": 0.22, "barriers_ev": {"electrons": 1.236, "holes": 4.07}, "r2scan_gap_at_one_k_point_ev": 2.595, "largest_force_left_ev_angstrom": 0.102, "structure_from_learned_potential": {"lattice_angstrom": [[9.228, 5.328, 0.0], [-9.228, 5.328, 0.0], [0.0, 0.0, 45.654]], "sites_fractional": [["Si", 0.9997, 0.5033, 0.5981], ["Si", 0.1719, 0.8421, 0.5996], ["Si", 0.0017, 0.0061, 0.6017], ["Si", 0.1686, 0.3436, 0.601], ["Si", 0.33, 0.6693, 0.6028], ["Si", 0.336, 0.1757, 0.5978], ["Si", 0.499, 0.5047, 0.6035], ["Si", 0.6709, 0.8425, 0.6021], ["Si", 0.5017, 0.007, 0.5995], ["Si", 0.6752, 0.3405, 0.6005], ["Si", 0.8392, 0.6706, 0.5998], ["Si", 0.8366, 0.1701, 0.5997], ["C", 0.167, 0.673, 0.5865], ["C", 0.3358, 0.0057, 0.5852], ["C", 0.1668, 0.1732, 0.5869], ["C", 0.3356, 0.5062, 0.587], ["C", 0.5012, 0.8376, 0.5883], ["C", 0.5065, 0.3411, 0.5873], ["C", 0.6697, 0.6723, 0.589], ["C", 0.8359, 0.0031, 0.5864], ["C", 0.6691, 0.1713, 0.5866], ["C", 0.8344, 0.5047, 0.585], ["C", 0.0035, 0.8398, 0.5872], ["C", 0.0013, 0.3375, 0.5857], ["Si", 0.1671, 0.6679, 0.5452], ["Si", 0.3336, 0.0004, 0.5444], ["Si", 0.1661, 0.1679, 0.5454], ["Si", 0.3337, 0.5011, 0.5459], ["Si", 0.5002, 0.8336, 0.546], ["Si", 0.5015, 0.3353, 0.5455], ["Si", 0.6666, 0.6676, 0.5462], ["Si", 0.8337, 0.0001, 0.5453], ["Si", 0.6669, 0.1674, 0.5451], ["Si", 0.833, 0.5005, 0.5444], ["Si", 0.0005, 0.8345, 0.5453], ["Si", 0.0006, 0.3339, 0.5449], ["C", 0.1667, 0.5, 0.5314], ["C", 0.3333, 0.8333, 0.5314], ["C", 0.1667, 1.0, 0.5314], ["C", 0.3333, 0.3333, 0.5314], ["C", 0.5, 0.6667, 0.5314], ["C", 0.5, 0.1667, 0.5314], ["C", 0.6667, 0.5, 0.5314], ["C", 0.8333, 0.8333, 0.5314], ["C", 0.6667, 1.0, 0.5314], ["C", 0.8333, 0.3333, 0.5314], ["C", 0.0, 0.6667, 0.5314], ["C", 0.0, 0.1667, 0.5314], ["Si", 0.1667, 0.5, 0.49], ["Si", 0.3333, 0.8333, 0.49], ["Si", 0.1667, 1.0, 0.49], ["Si", 0.3333, 0.3333, 0.49], ["Si", 0.5, 0.6667, 0.49], ["Si", 0.5, 0.1667, 0.49], ["Si", 0.6667, 0.5, 0.49], ["Si", 0.8333, 0.8333, 0.49], ["Si", 0.6667, 1.0, 0.49], ["Si", 0.8333, 0.3333, 0.49], ["Si", 0.0, 0.6667, 0.49], ["Si", 0.0, 0.1667, 0.49], ["C", 0.1667, 0.6667, 0.4761], ["C", 0.3333, 0.0, 0.4761], ["C", 0.1667, 0.1667, 0.4761], ["C", 0.3333, 0.5, 0.4761], ["C", 0.5, 0.8333, 0.4761], ["C", 0.5, 0.3333, 0.4761], ["C", 0.6667, 0.6667, 0.4761], ["C", 0.8333, 0.0, 0.4761], ["C", 0.6667, 0.1667, 0.4761], ["C", 0.8333, 0.5, 0.4761], ["C", 0.0, 0.8333, 0.4761], ["C", 0.0, 0.3333, 0.4761], ["Si", 0.1667, 0.6667, 0.4348], ["Si", 0.3333, 0.0, 0.4348], ["Si", 0.1667, 0.1667, 0.4348], ["Si", 0.3333, 0.5, 0.4348], ["Si", 0.5, 0.8333, 0.4348], ["Si", 0.5, 0.3333, 0.4348], ["Si", 0.6667, 0.6667, 0.4348], ["Si", 0.8333, 0.0, 0.4348], ["Si", 0.6667, 0.1667, 0.4348], ["Si", 0.8333, 0.5, 0.4348], ["Si", 0.0, 0.8333, 0.4348], ["Si", 0.0, 0.3333, 0.4348], ["C", 1.0, 0.5, 0.4211], ["C", 0.1667, 0.8333, 0.4211], ["C", 0.0, 0.0, 0.4211], ["C", 0.1667, 0.3333, 0.4211], ["C", 0.3333, 0.6667, 0.4211], ["C", 0.3333, 0.1667, 0.4211], ["C", 0.5, 0.5, 0.4211], ["C", 0.6667, 0.8333, 0.4211], ["C", 0.5, 1.0, 0.4211], ["C", 0.6667, 0.3333, 0.4211], ["C", 0.8333, 0.6667, 0.4211], ["C", 0.8333, 0.1667, 0.4211], ["Si", 1.0, 0.5, 0.3797], ["Si", 0.1667, 0.8333, 0.3797], ["Si", 0.0, 0.0, 0.3797], ["Si", 0.1667, 0.3333, 0.3797], ["Si", 0.3333, 0.6667, 0.3797], ["Si", 0.3333, 0.1667, 0.3797], ["Si", 0.5, 0.5, 0.3797], ["Si", 0.6667, 0.8333, 0.3797], ["Si", 0.5, 1.0, 0.3797], ["Si", 0.6667, 0.3333, 0.3797], ["Si", 0.8333, 0.6667, 0.3797], ["Si", 0.8333, 0.1667, 0.3797], ["C", 0.1667, 0.6667, 0.3658], ["C", 0.3333, 0.0, 0.3658], ["C", 0.1667, 0.1667, 0.3658], ["C", 0.3333, 0.5, 0.3658], ["C", 0.5, 0.8333, 0.3658], ["C", 0.5, 0.3333, 0.3658], ["C", 0.6667, 0.6667, 0.3658], ["C", 0.8333, 0.0, 0.3658], ["C", 0.6667, 0.1667, 0.3658], ["C", 0.8333, 0.5, 0.3658], ["C", 0.0, 0.8333, 0.3658], ["C", 0.0, 0.3333, 0.3658], ["H", 0.1667, 0.6667, 0.3424], ["H", 0.3333, 0.0, 0.3424], ["H", 0.1667, 0.1667, 0.3424], ["H", 0.3333, 0.5, 0.3424], ["H", 0.5, 0.8333, 0.3424], ["H", 0.5, 0.3333, 0.3424], ["H", 0.6667, 0.6667, 0.3424], ["H", 0.8333, 0.0, 0.3424], ["H", 0.6667, 0.1667, 0.3424], ["H", 0.8333, 0.5, 0.3424], ["H", 0.0, 0.8333, 0.3424], ["H", 0.0, 0.3333, 0.3424], ["Si", 0.9964, 0.4983, 0.0022], ["Si", 0.1659, 0.8293, 0.0012], ["Si", 0.9994, 0.0021, 0.0001], ["Si", 0.1649, 0.3425, 0.9972], ["Si", 0.3382, 0.6741, 0.0016], ["Si", 0.3358, 0.1633, 0.9995], ["Si", 0.5003, 0.5037, 0.9981], ["Si", 0.672, 0.8402, 1.0], ["Si", 0.4995, 0.0042, 0.0005], ["Si", 0.6685, 0.3353, 0.0008], ["Si", 0.8337, 0.6634, 0.9988], ["Si", 0.8338, 0.1654, 0.0009], ["C", 0.1664, 0.6644, 0.0148], ["C", 0.3308, 0.9974, 0.0149], ["C", 0.1694, 0.1727, 0.0111], ["C", 0.3342, 0.5029, 0.0126], ["C", 0.5048, 0.839, 0.0141], ["C", 0.5, 0.3355, 0.0126], ["C", 0.6682, 0.6684, 0.0121], ["C", 0.8355, 0.0017, 0.0156], ["C", 0.6677, 0.1687, 0.0139], ["C", 0.8324, 0.5013, 0.0155], ["C", 0.9995, 0.8329, 0.0126], ["C", 0.9997, 0.3334, 0.014], ["Si", 0.1667, 0.6663, 0.0558], ["Si", 0.3328, 0.9995, 0.0555], ["Si", 0.1672, 0.1684, 0.0541], ["Si", 0.3333, 0.4999, 0.0546], ["Si", 0.5013, 0.8347, 0.0553], ["Si", 0.4999, 0.334, 0.0546], ["Si", 0.667, 0.6668, 0.0544], ["Si", 0.8335, 0.0001, 0.0558], ["Si", 0.6669, 0.1669, 0.0552], ["Si", 0.8329, 0.5003, 0.0559], ["Si", 0.9995, 0.833, 0.0547], ["Si", 0.0003, 0.333, 0.0553], ["C", 0.1667, 0.5, 0.0688], ["C", 0.3333, 0.8333, 0.0688], ["C", 0.1667, 1.0, 0.0688], ["C", 0.3333, 0.3333, 0.0688], ["C", 0.5, 0.6667, 0.0688], ["C", 0.5, 0.1667, 0.0688], ["C", 0.6667, 0.5, 0.0688], ["C", 0.8333, 0.8333, 0.0688], ["C", 0.6667, 1.0, 0.0688], ["C", 0.8333, 0.3333, 0.0688], ["C", 0.0, 0.6667, 0.0688], ["C", 0.0, 0.1667, 0.0688], ["Si", 0.1667, 0.5, 0.1103], ["Si", 0.3333, 0.8333, 0.1103], ["Si", 0.1667, 1.0, 0.1103], ["Si", 0.3333, 0.3333, 0.1103], ["Si", 0.5, 0.6667, 0.1103], ["Si", 0.5, 0.1667, 0.1103], ["Si", 0.6667, 0.5, 0.1103], ["Si", 0.8333, 0.8333, 0.1103], ["Si", 0.6667, 1.0, 0.1103], ["Si", 0.8333, 0.3333, 0.1103], ["Si", 0.0, 0.6667, 0.1103], ["Si", 0.0, 0.1667, 0.1103], ["C", 0.1667, 0.6667, 0.1241], ["C", 0.3333, 0.0, 0.1241], ["C", 0.1667, 0.1667, 0.1241], ["C", 0.3333, 0.5, 0.1241], ["C", 0.5, 0.8333, 0.1241], ["C", 0.5, 0.3333, 0.1241], ["C", 0.6667, 0.6667, 0.1241], ["C", 0.8333, 0.0, 0.1241], ["C", 0.6667, 0.1667, 0.1241], ["C", 0.8333, 0.5, 0.1241], ["C", 0.0, 0.8333, 0.1241], ["C", 0.0, 0.3333, 0.1241], ["Si", 0.1667, 0.6667, 0.1655], ["Si", 0.3333, 0.0, 0.1655], ["Si", 0.1667, 0.1667, 0.1655], ["Si", 0.3333, 0.5, 0.1655], ["Si", 0.5, 0.8333, 0.1655], ["Si", 0.5, 0.3333, 0.1655], ["Si", 0.6667, 0.6667, 0.1655], ["Si", 0.8333, 0.0, 0.1655], ["Si", 0.6667, 0.1667, 0.1655], ["Si", 0.8333, 0.5, 0.1655], ["Si", 0.0, 0.8333, 0.1655], ["Si", 0.0, 0.3333, 0.1655], ["C", 1.0, 0.5, 0.1791], ["C", 0.1667, 0.8333, 0.1791], ["C", 0.0, 0.0, 0.1791], ["C", 0.1667, 0.3333, 0.1791], ["C", 0.3333, 0.6667, 0.1791], ["C", 0.3333, 0.1667, 0.1791], ["C", 0.5, 0.5, 0.1791], ["C", 0.6667, 0.8333, 0.1791], ["C", 0.5, 1.0, 0.1791], ["C", 0.6667, 0.3333, 0.1791], ["C", 0.8333, 0.6667, 0.1791], ["C", 0.8333, 0.1667, 0.1791], ["Si", 1.0, 0.5, 0.2206], ["Si", 0.1667, 0.8333, 0.2206], ["Si", 0.0, 0.0, 0.2206], ["Si", 0.1667, 0.3333, 0.2206], ["Si", 0.3333, 0.6667, 0.2206], ["Si", 0.3333, 0.1667, 0.2206], ["Si", 0.5, 0.5, 0.2206], ["Si", 0.6667, 0.8333, 0.2206], ["Si", 0.5, 1.0, 0.2206], ["Si", 0.6667, 0.3333, 0.2206], ["Si", 0.8333, 0.6667, 0.2206], ["Si", 0.8333, 0.1667, 0.2206], ["C", 0.1667, 0.6667, 0.2344], ["C", 0.3333, 0.0, 0.2344], ["C", 0.1667, 0.1667, 0.2344], ["C", 0.3333, 0.5, 0.2344], ["C", 0.5, 0.8333, 0.2344], ["C", 0.5, 0.3333, 0.2344], ["C", 0.6667, 0.6667, 0.2344], ["C", 0.8333, 0.0, 0.2344], ["C", 0.6667, 0.1667, 0.2344], ["C", 0.8333, 0.5, 0.2344], ["C", 0.0, 0.8333, 0.2344], ["C", 0.0, 0.3333, 0.2344], ["H", 0.1667, 0.6667, 0.2579], ["H", 0.3333, 0.0, 0.2579], ["H", 0.1667, 0.1667, 0.2579], ["H", 0.3333, 0.5, 0.2579], ["H", 0.5, 0.8333, 0.2579], ["H", 0.5, 0.3333, 0.2579], ["H", 0.6667, 0.6667, 0.2579], ["H", 0.8333, 0.0, 0.2579], ["H", 0.6667, 0.1667, 0.2579], ["H", 0.8333, 0.5, 0.2579], ["H", 0.0, 0.8333, 0.2579], ["H", 0.0, 0.3333, 0.2579], ["O", 0.1714, 0.6051, 0.9256], ["Si", 0.4024, 0.0618, 0.94], ["O", 0.3744, 0.2152, 0.7794], ["O", 0.5368, 0.8, 0.6874], ["O", 0.4881, 0.4979, 0.6383], ["O", 0.4656, 0.7115, 0.7983], ["O", 0.5432, 0.4714, 0.762], ["O", 0.6939, 0.8658, 0.9645], ["O", 0.3692, 0.3678, 0.8249], ["O", 0.2069, 0.5587, 0.8383], ["O", 0.6962, 0.4203, 0.8281], ["O", 0.318, 0.4695, 0.9167], ["Si", 0.7973, 0.4385, 0.801], ["Si", 0.8337, 0.4857, 0.9509], ["Si", 0.2896, 0.2142, 0.8087], ["O", 0.2666, 0.0678, 0.8248], ["O", 0.6228, 0.8972, 0.878], ["O", 0.6879, 0.3505, 0.965], ["Mg", 0.0047, 0.8486, 0.6607], ["Mg", 0.4782, 0.9434, 0.8923], ["O", 0.7698, 0.6237, 0.7268], ["Si", 0.6948, 0.8673, 0.6731], ["O", 0.7156, 0.3561, 0.6367], ["Si", 0.4356, 0.6554, 0.7066], ["O", 0.4901, 0.015, 0.9654], ["O", 0.9436, 0.0656, 0.8493], ["Si", 0.55, 0.7857, 0.7699], ["Si", 0.1575, 0.1993, 0.7202], ["Mg", 0.1416, 0.549, 0.6635], ["O", 0.9892, 0.5427, 0.8677], ["Si", 0.8664, 0.1681, 0.7121], ["O", 0.8043, 0.261, 0.8735], ["Mg", 0.325, 0.4097, 0.6653], ["O", 0.1341, 0.7716, 0.829], ["O", 0.8452, 0.4616, 0.9162], ["O", 0.9431, 0.8978, 0.8159], ["O", 0.7136, 0.4922, 0.6775], ["O", 0.9749, 0.491, 0.9665], ["O", 0.3053, 0.6635, 0.6371], ["Si", 0.4608, 0.1024, 0.7096], ["O", 0.5366, 0.62, 0.8566], ["O", 0.3465, 0.9665, 0.7306], ["O", 0.695, 0.7577, 0.7667], ["O", 0.3512, 0.0661, 0.6816], ["Mg", 0.8229, 0.0885, 0.8822], ["O", 0.5048, 0.2654, 0.8674], ["O", 0.0815, 0.7887, 0.7526], ["O", 0.2901, 0.3351, 0.7379], ["O", 0.8675, 0.6633, 0.636], ["O", 0.3397, 0.888, 0.9241], ["Si", 0.9206, 0.4093, 0.8914], ["Mg", 0.3794, 0.5676, 0.8268], ["O", 0.166, 0.8068, 0.9654], ["Si", 0.6319, 0.7484, 0.8795], ["O", 0.7698, 0.7668, 0.6808], ["O", 0.1769, 0.2243, 0.6857], ["Mg", 0.5448, 0.4452, 0.8483], ["Si", 0.4204, 0.3136, 0.7501], ["O", 0.607, 0.1213, 0.6975], ["O", 0.9147, 0.2862, 0.6869], ["O", 0.8364, 0.1635, 0.6347], ["Si", 0.8508, 0.5152, 0.6543], ["Si", 0.1747, 0.9206, 0.7289], ["O", 0.124, 0.1786, 0.8012], ["Si", 0.6835, 0.6026, 0.6944], ["O", 0.9791, 0.0006, 0.9648], ["Si", 0.698, 0.6113, 0.7593], ["O", 0.9985, 0.0031, 0.6377], ["Mg", 0.7186, 0.1965, 0.6624], ["Mg", 0.0046, 0.1813, 0.6584], ["O", 0.3501, 0.1447, 0.9647], ["Si", 0.8407, 0.0076, 0.9504], ["Si", 0.746, 0.1274, 0.7742], ["O", 0.61, 0.964, 0.7716], ["O", 0.8336, 0.6324, 0.9628], ["Si", 0.4827, 0.5179, 0.9269], ["O", 0.9832, 0.4995, 0.6337], ["O", 0.3712, 0.9513, 0.8605], ["O", 0.7892, 0.1872, 0.7416], ["O", 0.1652, 0.0642, 0.7354], ["O", 0.4555, 0.7138, 0.7401], ["O", 0.8388, 0.149, 0.9654], ["O", 0.1934, 0.8796, 0.6369], ["Si", 0.1663, 0.448, 0.9294], ["O", 0.8064, 0.575, 0.7801], ["O", 0.3161, 0.1142, 0.9135], ["Si", 0.3437, 0.0311, 0.6477], ["O", 0.6798, 0.8635, 0.6381], ["O", 0.5917, 0.6755, 0.9123], ["O", 0.4885, 0.0271, 0.636], ["O", 0.8547, 0.1028, 0.7961], ["O", 0.9732, 0.573, 0.6809], ["O", 0.5181, 0.5558, 0.7021], ["Si", 0.2288, 0.9342, 0.8469], ["Si", 0.2538, 0.7483, 0.9455], ["O", 0.5253, 0.4025, 0.9138], ["O", 0.3464, 0.6992, 0.9661], ["O", 0.7389, 0.2665, 0.7912], ["O", 0.855, 0.0194, 0.9165], ["O", 0.0903, 0.9209, 0.8663], ["O", 0.1542, 0.3731, 0.9616], ["O", 0.0004, 0.171, 0.7298], ["O", 0.028, 0.3578, 0.9069], ["O", 0.0837, 0.8482, 0.6993], ["O", 0.497, 0.5158, 0.9623], ["Mg", 0.0152, 0.757, 0.7924], ["O", 0.551, 0.1518, 0.9162], ["Si", 0.0848, 0.5961, 0.8376], ["Si", 0.4701, 0.2392, 0.9015], ["Si", 0.9441, 0.9078, 0.8538], ["O", 0.2798, 0.5501, 0.6932], ["O", 0.4864, 0.2512, 0.7262], ["O", 0.3368, 0.1667, 0.6336], ["Si", 0.9656, 0.0684, 0.8125], ["Mg", 0.9701, 0.6574, 0.7174], ["O", 0.9699, 0.5256, 0.8091], ["Mg", 0.6477, 0.2397, 0.8484], ["O", 0.1594, 0.3489, 0.6367], ["O", 0.8027, 0.0189, 0.6901], ["O", 0.8025, 0.7949, 0.8707]]}, "structure_after_r2scan": {"lattice_angstrom": [[9.228, 5.328, 0.0], [-9.228, 5.328, 0.0], [0.0, 0.0, 45.654]], "sites_fractional": [["Si", 0.9996, 0.5007, 0.5975], ["Si", 0.171, 0.839, 0.5991], ["Si", 0.0004, 0.0025, 0.6014], ["Si", 0.1674, 0.3401, 0.6009], ["Si", 0.3299, 0.6671, 0.6026], ["Si", 0.3356, 0.1733, 0.5979], ["Si", 0.4981, 0.5011, 0.6034], ["Si", 0.6699, 0.839, 0.602], ["Si", 0.5014, 0.0046, 0.5992], ["Si", 0.6745, 0.3374, 0.6], ["Si", 0.8385, 0.667, 0.5999], ["Si", 0.8352, 0.167, 0.5995], ["C", 0.167, 0.6708, 0.5863], ["C", 0.3354, 0.0039, 0.5852], ["C", 0.1665, 0.1707, 0.587], ["C", 0.335, 0.5036, 0.5871], ["C", 0.5009, 0.8357, 0.5883], ["C", 0.5057, 0.3383, 0.5873], ["C", 0.6692, 0.6695, 0.5893], ["C", 0.8349, 0.0004, 0.5864], ["C", 0.6684, 0.1687, 0.5864], ["C", 0.834, 0.5024, 0.5849], ["C", 0.0024, 0.8367, 0.5872], ["C", 0.0007, 0.3347, 0.5856], ["Si", 0.167, 0.6675, 0.5451], ["Si", 0.3336, 0.0002, 0.5444], ["Si", 0.166, 0.1675, 0.5454], ["Si", 0.3336, 0.5006, 0.5459], ["Si", 0.5001, 0.8332, 0.546], ["Si", 0.5015, 0.3348, 0.5455], ["Si", 0.6667, 0.667, 0.5463], ["Si", 0.8336, 0.9997, 0.5453], ["Si", 0.6668, 0.167, 0.545], ["Si", 0.8328, 0.5002, 0.5444], ["Si", 0.0002, 0.8338, 0.5453], ["Si", 0.0004, 0.3333, 0.5448], ["C", 0.1667, 0.5, 0.5314], ["C", 0.3333, 0.8333, 0.5314], ["C", 0.1667, 1.0, 0.5314], ["C", 0.3333, 0.3333, 0.5314], ["C", 0.5, 0.6667, 0.5314], ["C", 0.5, 0.1667, 0.5314], ["C", 0.6667, 0.5, 0.5314], ["C", 0.8333, 0.8333, 0.5314], ["C", 0.6667, 1.0, 0.5314], ["C", 0.8333, 0.3333, 0.5314], ["C", 0.0, 0.6667, 0.5314], ["C", 0.0, 0.1667, 0.5314], ["Si", 0.1667, 0.5, 0.49], ["Si", 0.3333, 0.8333, 0.49], ["Si", 0.1667, 1.0, 0.49], ["Si", 0.3333, 0.3333, 0.49], ["Si", 0.5, 0.6667, 0.49], ["Si", 0.5, 0.1667, 0.49], ["Si", 0.6667, 0.5, 0.49], ["Si", 0.8333, 0.8333, 0.49], ["Si", 0.6667, 1.0, 0.49], ["Si", 0.8333, 0.3333, 0.49], ["Si", 0.0, 0.6667, 0.49], ["Si", 0.0, 0.1667, 0.49], ["C", 0.1667, 0.6667, 0.4761], ["C", 0.3333, 0.0, 0.4761], ["C", 0.1667, 0.1667, 0.4761], ["C", 0.3333, 0.5, 0.4761], ["C", 0.5, 0.8333, 0.4761], ["C", 0.5, 0.3333, 0.4761], ["C", 0.6667, 0.6667, 0.4761], ["C", 0.8333, 0.0, 0.4761], ["C", 0.6667, 0.1667, 0.4761], ["C", 0.8333, 0.5, 0.4761], ["C", 0.0, 0.8333, 0.4761], ["C", 0.0, 0.3333, 0.4761], ["Si", 0.1667, 0.6667, 0.4348], ["Si", 0.3333, 0.0, 0.4348], ["Si", 0.1667, 0.1667, 0.4348], ["Si", 0.3333, 0.5, 0.4348], ["Si", 0.5, 0.8333, 0.4348], ["Si", 0.5, 0.3333, 0.4348], ["Si", 0.6667, 0.6667, 0.4348], ["Si", 0.8333, 0.0, 0.4348], ["Si", 0.6667, 0.1667, 0.4348], ["Si", 0.8333, 0.5, 0.4348], ["Si", 0.0, 0.8333, 0.4348], ["Si", 0.0, 0.3333, 0.4348], ["C", 1.0, 0.5, 0.4211], ["C", 0.1667, 0.8333, 0.4211], ["C", 0.0, 0.0, 0.4211], ["C", 0.1667, 0.3333, 0.4211], ["C", 0.3333, 0.6667, 0.4211], ["C", 0.3333, 0.1667, 0.4211], ["C", 0.5, 0.5, 0.4211], ["C", 0.6667, 0.8333, 0.4211], ["C", 0.5, 1.0, 0.4211], ["C", 0.6667, 0.3333, 0.4211], ["C", 0.8333, 0.6667, 0.4211], ["C", 0.8333, 0.1667, 0.4211], ["Si", 1.0, 0.5, 0.3797], ["Si", 0.1667, 0.8333, 0.3797], ["Si", 0.0, 0.0, 0.3797], ["Si", 0.1667, 0.3333, 0.3797], ["Si", 0.3333, 0.6667, 0.3797], ["Si", 0.3333, 0.1667, 0.3797], ["Si", 0.5, 0.5, 0.3797], ["Si", 0.6667, 0.8333, 0.3797], ["Si", 0.5, 1.0, 0.3797], ["Si", 0.6667, 0.3333, 0.3797], ["Si", 0.8333, 0.6667, 0.3797], ["Si", 0.8333, 0.1667, 0.3797], ["C", 0.1667, 0.6667, 0.3658], ["C", 0.3333, 0.0, 0.3658], ["C", 0.1667, 0.1667, 0.3658], ["C", 0.3333, 0.5, 0.3658], ["C", 0.5, 0.8333, 0.3658], ["C", 0.5, 0.3333, 0.3658], ["C", 0.6667, 0.6667, 0.3658], ["C", 0.8333, 0.0, 0.3658], ["C", 0.6667, 0.1667, 0.3658], ["C", 0.8333, 0.5, 0.3658], ["C", 0.0, 0.8333, 0.3658], ["C", 0.0, 0.3333, 0.3658], ["H", 0.1667, 0.6667, 0.3424], ["H", 0.3333, 0.0, 0.3424], ["H", 0.1667, 0.1667, 0.3424], ["H", 0.3333, 0.5, 0.3424], ["H", 0.5, 0.8333, 0.3424], ["H", 0.5, 0.3333, 0.3424], ["H", 0.6667, 0.6667, 0.3424], ["H", 0.8333, 0.0, 0.3424], ["H", 0.6667, 0.1667, 0.3424], ["H", 0.8333, 0.5, 0.3424], ["H", 0.0, 0.8333, 0.3424], ["H", 0.0, 0.3333, 0.3424], ["Si", 0.9949, 0.4955, 0.0022], ["Si", 0.1642, 0.8267, 0.0012], ["Si", 0.9981, 0.9992, 1.0], ["Si", 0.1632, 0.339, 0.9975], ["Si", 0.3361, 0.6708, 0.0017], ["Si", 0.3341, 0.1604, 0.9992], ["Si", 0.4979, 0.5, 0.998], ["Si", 0.6698, 0.8365, 1.0], ["Si", 0.4978, 0.0009, 0.0004], ["Si", 0.6666, 0.3322, 0.0008], ["Si", 0.8318, 0.6607, 0.9987], ["Si", 0.8323, 0.1624, 0.0006], ["C", 0.1647, 0.6619, 0.0148], ["C", 0.3293, 0.995, 0.0148], ["C", 0.1682, 0.1698, 0.0109], ["C", 0.3329, 0.5004, 0.0125], ["C", 0.503, 0.836, 0.0139], ["C", 0.4983, 0.3327, 0.0123], ["C", 0.6662, 0.6653, 0.0118], ["C", 0.8341, 0.9991, 0.0154], ["C", 0.6663, 0.1659, 0.0136], ["C", 0.831, 0.4988, 0.0153], ["C", 0.9981, 0.8306, 0.0124], ["C", 0.9979, 0.3307, 0.0139], ["Si", 0.1662, 0.6657, 0.0557], ["Si", 0.3324, 0.9989, 0.0554], ["Si", 0.167, 0.1678, 0.054], ["Si", 0.333, 0.4995, 0.0546], ["Si", 0.5011, 0.8343, 0.0552], ["Si", 0.4995, 0.3334, 0.0545], ["Si", 0.6667, 0.6662, 0.0543], ["Si", 0.8333, 0.9998, 0.0557], ["Si", 0.6668, 0.1664, 0.0551], ["Si", 0.8327, 0.4999, 0.0558], ["Si", 0.9991, 0.8325, 0.0547], ["Si", 0.9997, 0.3324, 0.0552], ["C", 0.1667, 0.5, 0.0688], ["C", 0.3333, 0.8333, 0.0688], ["C", 0.1667, 1.0, 0.0688], ["C", 0.3333, 0.3333, 0.0688], ["C", 0.5, 0.6667, 0.0688], ["C", 0.5, 0.1667, 0.0688], ["C", 0.6667, 0.5, 0.0688], ["C", 0.8333, 0.8333, 0.0688], ["C", 0.6667, 1.0, 0.0688], ["C", 0.8333, 0.3333, 0.0688], ["C", 0.0, 0.6667, 0.0688], ["C", 0.0, 0.1667, 0.0688], ["Si", 0.1667, 0.5, 0.1103], ["Si", 0.3333, 0.8333, 0.1103], ["Si", 0.1667, 1.0, 0.1103], ["Si", 0.3333, 0.3333, 0.1103], ["Si", 0.5, 0.6667, 0.1103], ["Si", 0.5, 0.1667, 0.1103], ["Si", 0.6667, 0.5, 0.1103], ["Si", 0.8333, 0.8333, 0.1103], ["Si", 0.6667, 1.0, 0.1103], ["Si", 0.8333, 0.3333, 0.1103], ["Si", 0.0, 0.6667, 0.1103], ["Si", 0.0, 0.1667, 0.1103], ["C", 0.1667, 0.6667, 0.1241], ["C", 0.3333, 0.0, 0.1241], ["C", 0.1667, 0.1667, 0.1241], ["C", 0.3333, 0.5, 0.1241], ["C", 0.5, 0.8333, 0.1241], ["C", 0.5, 0.3333, 0.1241], ["C", 0.6667, 0.6667, 0.1241], ["C", 0.8333, 0.0, 0.1241], ["C", 0.6667, 0.1667, 0.1241], ["C", 0.8333, 0.5, 0.1241], ["C", 0.0, 0.8333, 0.1241], ["C", 0.0, 0.3333, 0.1241], ["Si", 0.1667, 0.6667, 0.1655], ["Si", 0.3333, 0.0, 0.1655], ["Si", 0.1667, 0.1667, 0.1655], ["Si", 0.3333, 0.5, 0.1655], ["Si", 0.5, 0.8333, 0.1655], ["Si", 0.5, 0.3333, 0.1655], ["Si", 0.6667, 0.6667, 0.1655], ["Si", 0.8333, 0.0, 0.1655], ["Si", 0.6667, 0.1667, 0.1655], ["Si", 0.8333, 0.5, 0.1655], ["Si", 0.0, 0.8333, 0.1655], ["Si", 0.0, 0.3333, 0.1655], ["C", 1.0, 0.5, 0.1791], ["C", 0.1667, 0.8333, 0.1791], ["C", 0.0, 0.0, 0.1791], ["C", 0.1667, 0.3333, 0.1791], ["C", 0.3333, 0.6667, 0.1791], ["C", 0.3333, 0.1667, 0.1791], ["C", 0.5, 0.5, 0.1791], ["C", 0.6667, 0.8333, 0.1791], ["C", 0.5, 1.0, 0.1791], ["C", 0.6667, 0.3333, 0.1791], ["C", 0.8333, 0.6667, 0.1791], ["C", 0.8333, 0.1667, 0.1791], ["Si", 1.0, 0.5, 0.2206], ["Si", 0.1667, 0.8333, 0.2206], ["Si", 0.0, 0.0, 0.2206], ["Si", 0.1667, 0.3333, 0.2206], ["Si", 0.3333, 0.6667, 0.2206], ["Si", 0.3333, 0.1667, 0.2206], ["Si", 0.5, 0.5, 0.2206], ["Si", 0.6667, 0.8333, 0.2206], ["Si", 0.5, 1.0, 0.2206], ["Si", 0.6667, 0.3333, 0.2206], ["Si", 0.8333, 0.6667, 0.2206], ["Si", 0.8333, 0.1667, 0.2206], ["C", 0.1667, 0.6667, 0.2344], ["C", 0.3333, 0.0, 0.2344], ["C", 0.1667, 0.1667, 0.2344], ["C", 0.3333, 0.5, 0.2344], ["C", 0.5, 0.8333, 0.2344], ["C", 0.5, 0.3333, 0.2344], ["C", 0.6667, 0.6667, 0.2344], ["C", 0.8333, 0.0, 0.2344], ["C", 0.6667, 0.1667, 0.2344], ["C", 0.8333, 0.5, 0.2344], ["C", 0.0, 0.8333, 0.2344], ["C", 0.0, 0.3333, 0.2344], ["H", 0.1667, 0.6667, 0.2579], ["H", 0.3333, 0.0, 0.2579], ["H", 0.1667, 0.1667, 0.2579], ["H", 0.3333, 0.5, 0.2579], ["H", 0.5, 0.8333, 0.2579], ["H", 0.5, 0.3333, 0.2579], ["H", 0.6667, 0.6667, 0.2579], ["H", 0.8333, 0.0, 0.2579], ["H", 0.6667, 0.1667, 0.2579], ["H", 0.8333, 0.5, 0.2579], ["H", 0.0, 0.8333, 0.2579], ["H", 0.0, 0.3333, 0.2579], ["O", 0.1683, 0.5986, 0.9252], ["Si", 0.397, 0.0526, 0.9402], ["O", 0.3658, 0.194, 0.7792], ["O", 0.5313, 0.782, 0.6875], ["O", 0.486, 0.4896, 0.6383], ["O", 0.455, 0.6858, 0.7979], ["O", 0.5372, 0.4515, 0.7619], ["O", 0.6916, 0.8602, 0.9644], ["O", 0.3578, 0.3451, 0.8246], ["O", 0.194, 0.5341, 0.838], ["O", 0.6859, 0.4013, 0.8274], ["O", 0.3111, 0.4596, 0.9164], ["Si", 0.7876, 0.4173, 0.8006], ["Si", 0.8308, 0.4816, 0.951], ["Si", 0.2796, 0.1911, 0.8084], ["O", 0.257, 0.0442, 0.8243], ["O", 0.6161, 0.8815, 0.8771], ["O", 0.6854, 0.3463, 0.9648], ["Mg", 0.0045, 0.8437, 0.6601], ["Mg", 0.4723, 0.9283, 0.8926], ["O", 0.7654, 0.6087, 0.7268], ["Si", 0.6889, 0.8531, 0.673], ["O", 0.7161, 0.3508, 0.6362], ["Si", 0.431, 0.6359, 0.7062], ["O", 0.4868, 0.0082, 0.9651], ["O", 0.9362, 0.0459, 0.8491], ["Si", 0.5413, 0.7629, 0.7698], ["Si", 0.1498, 0.1825, 0.7201], ["Mg", 0.1428, 0.5368, 0.6623], ["O", 0.9787, 0.5255, 0.8675], ["Si", 0.8578, 0.151, 0.7121], ["O", 0.7964, 0.2466, 0.8743], ["Mg", 0.321, 0.3889, 0.6645], ["O", 0.1257, 0.75, 0.8286], ["O", 0.8394, 0.4539, 0.9162], ["O", 0.9324, 0.8756, 0.8158], ["O", 0.7148, 0.482, 0.6774], ["O", 0.9725, 0.4871, 0.9663], ["O", 0.306, 0.6619, 0.6369], ["Si", 0.4533, 0.0841, 0.7093], ["O", 0.5266, 0.6021, 0.8562], ["O", 0.3376, 0.9477, 0.73], ["O", 0.6875, 0.7373, 0.767], ["O", 0.3452, 0.0546, 0.6815], ["Mg", 0.8163, 0.0732, 0.8819], ["O", 0.4939, 0.2475, 0.867], ["O", 0.0742, 0.7713, 0.7524], ["O", 0.2841, 0.3169, 0.7378], ["O", 0.8686, 0.6571, 0.6362], ["O", 0.3346, 0.8795, 0.9242], ["Si", 0.9123, 0.3963, 0.8921], ["Mg", 0.3669, 0.5439, 0.8267], ["O", 0.1624, 0.8019, 0.9652], ["Si", 0.623, 0.7316, 0.879], ["O", 0.7645, 0.7534, 0.6807], ["O", 0.169, 0.207, 0.6856], ["Mg", 0.5344, 0.4267, 0.8478], ["Si", 0.4133, 0.2941, 0.7501], ["O", 0.5988, 0.1015, 0.6971], ["O", 0.9046, 0.2702, 0.6872], ["O", 0.8327, 0.1576, 0.6346], ["Si", 0.8523, 0.5075, 0.6538], ["Si", 0.1661, 0.9032, 0.7286], ["O", 0.114, 0.1544, 0.8005], ["Si", 0.681, 0.5897, 0.6942], ["O", 0.9772, 0.9963, 0.9646], ["Si", 0.6912, 0.592, 0.7591], ["O", 0.9959, 0.9969, 0.6374], ["Mg", 0.7101, 0.1851, 0.6618], ["Mg", 0.9989, 0.1717, 0.658], ["O", 0.3477, 0.1392, 0.9643], ["Si", 0.8377, 0.0014, 0.9504], ["Si", 0.7356, 0.1049, 0.7742], ["O", 0.6011, 0.9407, 0.7718], ["O", 0.831, 0.6285, 0.9625], ["Si", 0.475, 0.5059, 0.9268], ["O", 0.984, 0.4947, 0.6331], ["O", 0.3609, 0.9289, 0.8606], ["O", 0.778, 0.1649, 0.7417], ["O", 0.1557, 0.0461, 0.7351], ["O", 0.4489, 0.6924, 0.7398], ["O", 0.8364, 0.1439, 0.965], ["O", 0.1924, 0.8759, 0.6366], ["Si", 0.1613, 0.4407, 0.9297], ["O", 0.8, 0.555, 0.7796], ["O", 0.3072, 0.1008, 0.9133], ["Si", 0.3421, 0.0262, 0.6475], ["O", 0.6767, 0.8555, 0.6381], ["O", 0.5839, 0.6624, 0.9118], ["O", 0.4884, 0.0254, 0.6359], ["O", 0.8454, 0.082, 0.7961], ["O", 0.9716, 0.5559, 0.6809], ["O", 0.5154, 0.5385, 0.7024], ["Si", 0.219, 0.9118, 0.8467], ["Si", 0.248, 0.7406, 0.9457], ["O", 0.5148, 0.3898, 0.9128], ["O", 0.3415, 0.6927, 0.966], ["O", 0.7294, 0.2452, 0.791], ["O", 0.8482, 0.0074, 0.9164], ["O", 0.0801, 0.8982, 0.8659], ["O", 0.1514, 0.3676, 0.9618], ["O", 0.9934, 0.1565, 0.7298], ["O", 0.0221, 0.3488, 0.9075], ["O", 0.0756, 0.831, 0.699], ["O", 0.4919, 0.5064, 0.962], ["Mg", 0.0082, 0.7376, 0.7921], ["O", 0.5438, 0.1417, 0.916], ["Si", 0.0739, 0.5744, 0.8375], ["Si", 0.4605, 0.2257, 0.9013], ["Si", 0.9347, 0.8871, 0.8536], ["O", 0.2767, 0.5308, 0.6924], ["O", 0.4807, 0.2327, 0.7263], ["O", 0.3362, 0.1632, 0.6339], ["Si", 0.956, 0.0465, 0.8122], ["Mg", 0.9659, 0.6388, 0.7171], ["O", 0.9593, 0.5035, 0.8091], ["Mg", 0.6405, 0.2254, 0.8491], ["O", 0.1563, 0.3424, 0.6368], ["O", 0.7965, 0.003, 0.6904], ["O", 0.7925, 0.7745, 0.8702]]}, "definitions": "The barrier for holes is the channel's valence edge less the insulator's, and that for electrons is the insulator's conduction edge less the channel's. By our own rule, the glass's valence edge passes over one filled level for every 20 anions, which in oxides usually puts it 0.2 to 0.7 eV under the highest, and with nitrogen can put it further. Its conduction edge passes over up to as many empty levels that are spread over fewer than ten atoms.", "run_times": ["r²SCAN and HSE06 on the channel's crystal (8 atoms): 8 s on 16 vCPUs (Intel Xeon).", "melt, quench and vibrations of the glass with PET-MAD, 6 runs (119 atoms): 2,478 to 2,575 s each on 4 vCPUs (AMD EPYC).", "r²SCAN relaxation of the glass in the DFT code, 6 runs (119 atoms): 84 to 289 s each on 16 vCPUs (AMD EPYC).", "levels of the glass in the DFT code, once with HSE06 and twice with dielectric-dependent PBE0, 6 runs (119 atoms): 257 to 471 s each on 16 vCPUs (AMD EPYC, Intel Xeon).", "melt and quench of the insulator on the channel with PET-MAD, 10 runs (288 atoms): 910 to 1,775 s each on 16 vCPUs (AMD EPYC, Intel Xeon).", "r²SCAN relaxation of the stack in the DFT code, 10 runs (384 atoms): 166 to 439 s each on 16 vCPUs (AMD EPYC, Intel Xeon)."]}